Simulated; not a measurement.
{"defect": "Ga in place of As (an antisite)", "place": "7.6 Å into the Al₀.₂₅Ga₀.₇₅As from interface 1, the (001) interface of GaAs under Al₀.₂₅Ga₀.₇₅As", "stack": "Al₀.₂₅Ga₀.₇₅As on GaAs(001)", "series": ["Ga on the As site of Al₀.₂₅Ga₀.₇₅As in a stack of Al₀.₂₅Ga₀.₇₅As on GaAs(001), by its depth at interface 1, the (001) interface of GaAs under Al₀.₂₅Ga₀.₇₅As"], "model": "The clean cell has 192 atoms and is 11.3 × 11.3 Å in the plane. It repeats 18 Å of GaAs and 16 Å of Al₀.₂₅Ga₀.₇₅As, with no vacuum. The cell is a coherent (001) superlattice of 18 Å of GaAs and 16 Å of Al₀.₂₅Ga₀.₇₅As, with GaAs's r²SCAN lattice constant in the plane (a = 5.668 Å). An alloy is ordered, so that each site's four neighbours have their sublattice's mean composition, and its band edges differ somewhat from a random one's. The alloy's cation planes are in turn pure Ga and half Al, so its nearest Al lies 3.5 Å from interface 1 and 0.7 Å from interface 2. It was built from the ideal lattices, and r²SCAN relaxed its atoms and its period.", "method": "Plane-wave PAW DFT in our DFT code, with waves that fade out about a cutoff of 510 eV and end at 561, the one k-point (¼, ¼, ¼) and 0.01 eV of Gaussian smearing. The meta-GGA r²SCAN and the screened hybrid HSE06 each relaxed all the atoms, at a fixed lattice. The learned potential PET-MAD, which knows no charge, relaxed 46 starts near this site and proposed 10 forms. Rough neutral single points, and then the relaxed states' orbitals, suggested which charges could be stable with the Fermi level between about -0.2 and 1.5 eV on HSE06's scale below. No charge past ±4 was tried, nor past ±2 in a cell that differs from the clean one only by an O atom or an added H. r²SCAN relaxed the likeliest forms, and some that were built by rule, with the charge +4, +3, +2, +1, 0, −1 or −2. In each charge that it held, it also relaxed any new form among the lowest two that another learned potential found from those forms and 32 or more distortions. That search had two rounds, whose starts and forms are counted together, repeats included. The second had more and other distortions, and handed up to twice as many forms to r²SCAN. HSE06 relaxed the lowest of them and further starts, with the charge +2, +1, 0, −1 or −2. Each charge's lowest state was then solved again, in every functional, with a free spin and a search for lower electronic states. A charge counts only if it stays at the defect. Its periodic images are removed by this study's own solution of Komsa and Pasquarello's model, with a Gaussian charge and a fitted dipole between layers of calculated permittivity, lined up at the far atoms. As a check, HSE06 relaxed each state again in a cell of twice the area, without that search. A layer's band edges are calculated apart, in the same functional on a k-mesh, and lined up by the potential at its inner atoms. They are the bulk material's, and lack a thin layer's confinement, though a monolayer's are those of the lone sheet. A crystal's have r²SCAN's shift from spin–orbit coupling, which nothing else has, and a glass's lie in the tails of its bands. No energy has vibrations or temperature.", "known_errors": "Against 10 measured levels of dangling bonds at Si and SiC under SiO₂, HSE06 was 0.58 eV off on average (28% of the gap). That failed our check, as it did no better between like cases than predicting no change. On Si its +1/0 levels were on average 0.31 eV too low (28%), and its 0/−1 levels 0.13 eV too high (12%). On SiC those of a C adatom over a second-layer C, which may not be the measured centre, were 2.01 eV too high (62%). Against 46 measured levels of main-group defects in bulk crystals, placed in the middle of such stacks' channels, HSE06 gave a value for 43, and was 0.13 eV off on average (7% of the gap). That missed our marks, but beat predicting no change between like cases. Against 24 measured levels of transition metals placed likewise, HSE06 was 0.18 eV off on average (13% of the gap). That passed our check. Against 7 measured valence offsets of heterojunctions, HSE06 was 0.12 eV off on average (23% of their size). That missed our marks, but beat predicting no change between like cases. HSE06's isotropic hyperfine couplings were a median of 22% from 9 measured ones. That missed our marks, but beat predicting no change between like cases. A 4×4 k-mesh moved r²SCAN's formation energies of seven defects by up to 0.03 eV (about 1%) in a stack on Si that is 12 Å wide, and a Si vacancy's by 0.18 eV (about 5%) in one of 11 Å. The search for forms had one round unless the method says two, and it can miss a lower one, above all in a glass. After one round, a harder search put some charge over 0.1 eV lower in r²SCAN in 18 of 70 random defects, by 0.55 eV on average (19% of those formation energies) and up to 1.3. After two, a third round did so in 8 of 50 others, by 0.47 eV on average (23% of those formation energies) and up to 1.0. A state with fewer than two unpaired electrons had our DFT code's light search for lower electronic states, and its standard one lowered none of 180 such states. In 139 defects, VASP's r²SCAN levels on the same structures differed by 0.02 eV on average (0.8% of the first layer's HSE06 gap).", "notes": ["A cell of twice the area moves HSE06's energy of charge +2 by +0.23 eV, +1 by +0.20 eV and 0 by +0.20 eV, so the values aren't converged to better than that.", "At a level outside the gap of GaAs, one of the two charges would in time give its carrier to those bands. It stays at the defect here, since this thin cell's gap is wider or its own atoms hold it."], "conventions": "Edges, levels and orbitals count from each functional's own valence edge of GaAs, where that layer comes nearest to the defect. A formation energy has the Fermi level there, and exchanges atoms with α-Ga and grey As. A solid element has its r²SCAN structure, with rVV10 for As, a dense k-mesh, and no spin unless it's Cr, Mn, Fe, Co or Ni. A hybrid's energy for a metal is a doubtful zero, as the program often warned there of an unstable state, and its search lowered Co and Ni by 0.1 to 0.3 eV an atom. Atoms keep their numbers in the clean stack. The near atoms' places count from the defect's centre, with z across the layers. Each is at its periodic image nearest that, so a bond may cross the cell's edge. An IAO charge is an atom's charge in our DFT code's intrinsic atomic orbitals. A distortion includes any shift of whole layers against each other, which so small a cell can exaggerate.", "the_site_in_the_clean_stack_in_HSE06": {"atoms": [{"atom": "As146", "bonds_angstrom": ["Al 2.451", "Ga 2.456", "Ga 2.456", "Ga 2.456"], "bond_angles_degrees": [109.4, 109.4, 109.4, 109.5, 109.5, 109.5], "iao_charge": -0.14}]}, "band_edges_eV": {"HSE06": {"GaAs": {"valence": 0.0, "conduction": 1.25}, "Al₀.₂₅Ga₀.₇₅As": {"valence": -0.13, "conduction": 1.44}}, "HISS": {"GaAs": {"valence": 0.0, "conduction": 1.62}, "Al₀.₂₅Ga₀.₇₅As": {"valence": -0.15, "conduction": 1.8}}, "TASK": {"GaAs": {"valence": 0.0, "conduction": 1.56}, "Al₀.₂₅Ga₀.₇₅As": {"valence": -0.15, "conduction": 1.76}}, "r²SCAN": {"GaAs": {"valence": 0.0, "conduction": 0.85}, "Al₀.₂₅Ga₀.₇₅As": {"valence": -0.13, "conduction": 1.06}}, "G₀W₀ from HSE06, in the bulk crystal, on HSE06's scale, with no like correction to the defect's levels": {"known_error": "G₀W₀'s edges aren't shown to be better than the hybrids'. It has no vertex terms or vibrations, its gap of Si is 1.41 eV, or 26% over the 1.12 measured at room temperature, and a start from r²SCAN made seven crystals' gaps 6 to 15% narrower.", "GaAs": {"valence": -0.58, "conduction": 0.91}, "Al₀.₂₅Ga₀.₇₅As": {"valence": -0.73, "conduction": 1.12}}}, "lowest held charges as the Fermi level rises through the gap of GaAs": {"HSE06": ["0", "−1", "−2"], "HISS": ["+1", "0", "−1", "−2"], "TASK": ["0", "−1", "−2"], "r²SCAN": ["0", "−1", "−2"]}, "charge_transition_levels": [{"charges": "+2/+1", "eV": {"HSE06": -0.25, "HISS": -0.21, "TASK": -0.44}, "against GaAs": {"under the valence edge": ["HSE06", "HISS", "TASK"]}, "in_HSE06": {"both_charges_can_be_the_lowest": true, "note": "The two charges differ in their bonds, so the distortion and any relaxation energy include that rebonding, which may have a barrier.", "from the edges of GaAs, eV": {"over_valence": -0.25, "under_conduction": 1.5}, "from the edges of Al₀.₂₅Ga₀.₇₅As, eV": {"over_valence": -0.12, "under_conduction": 1.69}, "at the fixed atoms of charge +2": {"vertical_level_eV": -0.02, "relaxation_energy_eV": 0.23}, "eV in a cell of twice the area": -0.29}}, {"charges": "+1/0", "eV": {"HSE06": -0.03, "HISS": 0.07, "TASK": -0.18, "r²SCAN": -0.17}, "against GaAs": {"under the valence edge": ["HSE06", "TASK", "r²SCAN"], "in the gap": ["HISS"]}, "in_HSE06": {"both_charges_can_be_the_lowest": true, "mass_weighted_distortion_angstrom_root_u": 2.9, "from the edges of GaAs, eV": {"over_valence": -0.03, "under_conduction": 1.28}, "from the edges of Al₀.₂₅Ga₀.₇₅As, eV": {"over_valence": 0.1, "under_conduction": 1.47}, "at the fixed atoms of charge +1": {"vertical_level_eV": 0.19, "relaxation_energy_eV": 0.23}, "eV in a cell of twice the area": -0.04}}, {"charges": "0/−1", "eV": {"HSE06": 0.39, "HISS": 0.5, "TASK": 0.25, "r²SCAN": 0.18}, "against GaAs": {"in the gap": ["HSE06", "HISS", "TASK", "r²SCAN"]}, "in_HSE06": {"both_charges_can_be_the_lowest": true, "mass_weighted_distortion_angstrom_root_u": 2.6, "from the edges of GaAs, eV": {"over_valence": 0.39, "under_conduction": 0.86}, "from the edges of Al₀.₂₅Ga₀.₇₅As, eV": {"over_valence": 0.52, "under_conduction": 1.05}, "at the fixed atoms of charge 0": {"vertical_level_eV": 0.72, "relaxation_energy_eV": 0.34}, "at the fixed atoms of charge −1": {"vertical_level_eV": 0.18, "relaxation_energy_eV": 0.21}, "eV in a cell of twice the area": 0.29}}, {"charges": "−1/−2", "eV": {"HSE06": 0.86, "HISS": 1.05, "TASK": 0.84, "r²SCAN": 0.66}, "against GaAs": {"in the gap": ["HSE06", "HISS", "TASK", "r²SCAN"]}, "in_HSE06": {"both_charges_can_be_the_lowest": true, "mass_weighted_distortion_angstrom_root_u": 2.9, "from the edges of GaAs, eV": {"over_valence": 0.86, "under_conduction": 0.39}, "from the edges of Al₀.₂₅Ga₀.₇₅As, eV": {"over_valence": 0.99, "under_conduction": 0.58}, "at the fixed atoms of charge −1": {"vertical_level_eV": 1.14, "relaxation_energy_eV": 0.28}, "at the fixed atoms of charge −2": {"vertical_level_eV": 0.61, "relaxation_energy_eV": 0.25}, "eV in a cell of twice the area": 0.77}}], "U = E(q+1) + E(q−1) − 2E(q), in eV, by q": {"+1": {"HSE06": 0.22, "HISS": 0.28, "TASK": 0.25}, "0": {"HSE06": 0.42, "HISS": 0.43, "TASK": 0.44, "r²SCAN": 0.35}, "−1": {"HSE06": 0.47, "HISS": 0.55, "TASK": 0.59, "r²SCAN": 0.48}}, "charge_states": [{"charge": "+2", "formation_energy_eV": {"HSE06": 3.1, "HISS": 3.16}, "in_HSE06": {"net_spin_moment_mu_B": 0, "atoms": [{"atom": "Ga193", "bonds_angstrom": {"Ga141": 2.435, "Ga138": 2.444}, "bond_angles_degrees": [128.1], "iao_charge": 0.07}], "new_bonds_angstrom": {"Ga138–Ga193": 2.44, "Ga141–Ga193": 2.44}, "largest_move_of_a_host_atom_angstrom": {"within 5 Å": 0.38, "beyond": 0.07}, "localised_orbitals": [{"eV": 0.0, "spin": "both", "filling": 0.0, "share_on_the_near_atoms": 0.69, "largest_shares": {"Ga193": 0.23, "Al153": 0.1, "Ga158": 0.06, "Ga138": 0.04}}, {"eV": 0.38, "spin": "both", "filling": 0.0, "share_on_the_near_atoms": 0.76, "largest_shares": {"Ga193": 0.26, "Ga158": 0.15, "Al153": 0.09, "As150": 0.06}}], "included_correction_for_periodic_images_eV": 0.11, "near_atoms_angstrom": {"Ga193": [-0.13, 0.14, -0.14], "Ga138": [-1.67, -1.43, -1.21], "Ga141": [1.43, 1.67, -1.22], "Ga158": [1.51, -1.52, 1.82], "Al153": [-1.73, 1.72, 1.79], "As130": [-0.14, -2.71, -2.67], "As134": [2.72, 0.14, -2.67], "As150": [2.72, -2.72, 0.11], "As136": [-2.95, 0.1, -2.67], "As129": [-0.1, 2.95, -2.68], "As166": [2.74, 0.17, 3.02], "As162": [-0.17, -2.74, 3.02], "As149": [2.8, 3.04, 0.19], "As152": [-3.04, -2.81, 0.2], "As151": [-2.95, 2.95, 0.11], "As161": [-0.07, 2.95, 3.01], "As168": [-2.96, 0.06, 3.02]}}, "change of HSE06's formation energy in a cell of twice the area, eV": 0.23}, {"charge": "+1", "formation_energy_eV": {"HSE06": 2.84, "HISS": 2.95, "r²SCAN": 2.78}, "in_HSE06": {"net_spin_moment_mu_B": 1, "atoms": [{"atom": "Ga193", "bonds_angstrom": {"Ga141": 2.425, "Ga138": 2.432, "Ga158": 2.579}, "bond_angles_degrees": [113.2, 113.8, 120.8], "iao_charge": -0.04}], "new_bonds_angstrom": {"Ga138–Ga193": 2.43, "Ga141–Ga193": 2.42, "Ga158–Ga193": 2.58}, "largest_move_of_a_host_atom_angstrom": {"within 5 Å": 0.32, "beyond": 0.05}, "hirshfeld_spins": {"Ga193": 0.23, "Ga158": 0.17, "Ga138": 0.05, "As166": 0.05}, "hyperfine_couplings_MHz": [{"atom": "Ga158", "isotope": "Ga-69", "isotropic": 190.3, "principal_values": [132.0, 132.4, 306.4]}, {"atom": "Ga193", "isotope": "Ga-69", "isotropic": -90.4, "principal_values": [-175.4, -172.1, 76.4]}, {"atom": "Ga138", "isotope": "Ga-69", "isotropic": 45.8, "principal_values": [28.1, 30.6, 78.6]}, {"atom": "As166", "isotope": "As-75", "isotropic": 20.8, "principal_values": [1.9, 5.0, 55.6]}], "localised_orbitals": [{"eV": 0.18, "spin": "down", "filling": 0.0, "share_on_the_near_atoms": 0.71, "largest_shares": {"Ga193": 0.21, "Ga158": 0.14, "Ga138": 0.05, "Ga141": 0.04}}, {"eV": 0.51, "spin": "up", "filling": 0.0, "share_on_the_near_atoms": 0.75, "largest_shares": {"Ga193": 0.25, "Al153": 0.2, "As151": 0.05, "As150": 0.04}}, {"eV": 0.61, "spin": "down", "filling": 0.0, "share_on_the_near_atoms": 0.76, "largest_shares": {"Ga193": 0.25, "Al153": 0.2, "As150": 0.05, "As151": 0.05}}], "included_correction_for_periodic_images_eV": 0.03, "near_atoms_angstrom": {"Ga193": [0.02, -0.01, -0.03], "Ga141": [1.35, 1.63, -1.21], "Ga138": [-1.64, -1.35, -1.21], "Ga158": [1.34, -1.35, 1.73], "Al153": [-1.72, 1.71, 1.78], "As130": [-0.15, -2.71, -2.67], "As134": [2.71, 0.15, -2.67], "As150": [2.69, -2.7, 0.15], "As136": [-2.96, 0.1, -2.68], "As129": [-0.1, 2.97, -2.69], "As149": [2.78, 3.01, 0.17], "As166": [2.75, 0.13, 3.04], "As152": [-3.01, -2.78, 0.18], "As162": [-0.14, -2.76, 3.04], "As151": [-2.95, 2.94, 0.11], "As161": [-0.06, 2.95, 3.01], "As168": [-2.95, 0.06, 3.01]}}, "change of HSE06's formation energy in a cell of twice the area, eV": 0.2}, {"charge": "0", "formation_energy_eV": {"HSE06": 2.81, "HISS": 3.02, "r²SCAN": 2.61}, "in_HSE06": {"net_spin_moment_mu_B": 0, "atoms": [{"atom": "Ga193", "bonds_angstrom": {"Ga141": 2.391, "Ga138": 2.392, "Ga158": 2.444}, "bond_angles_degrees": [115.8, 116.2, 116.2], "iao_charge": -0.17}], "new_bonds_angstrom": {"Ga138–Ga193": 2.39, "Ga141–Ga193": 2.39, "Ga158–Ga193": 2.44}, "largest_move_of_a_host_atom_angstrom": {"within 5 Å": 0.23, "beyond": 0.06}, "localised_orbitals": [{"eV": 0.74, "spin": "both", "filling": 0.0, "share_on_the_near_atoms": 0.75, "largest_shares": {"Ga193": 0.23, "Al153": 0.2, "As150": 0.06, "As151": 0.06}}], "included_correction_for_periodic_images_eV": -0.01, "near_atoms_angstrom": {"Ga193": [0.0, 0.0, 0.0], "Ga141": [1.27, 1.59, -1.25], "Ga138": [-1.6, -1.27, -1.25], "Ga158": [1.2, -1.2, 1.75], "Al153": [-1.62, 1.62, 1.78], "As150": [2.64, -2.65, 0.2], "As130": [-0.15, -2.72, -2.68], "As134": [2.72, 0.15, -2.68], "As129": [-0.11, 2.99, -2.72], "As136": [-2.99, 0.11, -2.72], "As149": [2.75, 2.97, 0.15], "As152": [-2.97, -2.75, 0.15], "As151": [-2.9, 2.9, 0.13], "As166": [2.78, 0.12, 3.07], "As162": [-0.12, -2.78, 3.07], "As161": [-0.05, 2.95, 3.03], "As168": [-2.95, 0.05, 3.03]}}, "change of HSE06's formation energy in a cell of twice the area, eV": 0.2}, {"charge": "−1", "formation_energy_eV": {"HSE06": 3.2, "HISS": 3.52, "r²SCAN": 2.79}, "in_HSE06": {"net_spin_moment_mu_B": 1, "atoms": [{"atom": "Ga193", "bonds_angstrom": {"Ga138": 2.387, "Ga141": 2.387, "Ga158": 2.415, "Al153": 2.559}, "bond_angles_degrees": [103.9, 107.3, 107.3, 111.6, 113.0, 113.0], "iao_charge": -0.33}], "new_bonds_angstrom": {"Ga138–Ga193": 2.39, "Ga141–Ga193": 2.39, "Al153–Ga193": 2.56, "Ga158–Ga193": 2.42}, "largest_move_of_a_host_atom_angstrom": {"within 5 Å": 0.11, "beyond": 0.04}, "hirshfeld_spins": {"Ga193": 0.27, "Al153": 0.21, "As150": 0.07, "Ga158": 0.06}, "hyperfine_couplings_MHz": [{"atom": "Al153", "isotope": "Al-27", "isotropic": 206.7, "principal_values": [177.0, 177.9, 265.4]}, {"atom": "Ga158", "isotope": "Ga-69", "isotropic": 161.9, "principal_values": [140.5, 144.5, 200.7]}, {"atom": "Ga193", "isotope": "Ga-69", "isotropic": -65.5, "principal_values": [-156.4, -155.9, 115.8]}, {"atom": "As150", "isotope": "As-75", "isotropic": 56.7, "principal_values": [29.7, 31.0, 109.5]}], "localised_orbitals": [{"eV": 0.13, "spin": "down", "filling": 1.0, "share_on_the_near_atoms": 0.66, "largest_shares": {"Ga193": 0.17, "Ga158": 0.11, "Ga138": 0.05, "Ga141": 0.05}}, {"eV": 0.19, "spin": "up", "filling": 1.0, "share_on_the_near_atoms": 0.65, "largest_shares": {"Ga193": 0.16, "Al153": 0.11, "Ga158": 0.08, "As150": 0.07}}, {"eV": 1.12, "spin": "down", "filling": 0.0, "share_on_the_near_atoms": 0.77, "largest_shares": {"Ga193": 0.23, "Al153": 0.2, "Ga158": 0.07, "As150": 0.06}}], "included_correction_for_periodic_images_eV": 0.03, "near_atoms_angstrom": {"Ga193": [-0.07, 0.07, 0.12], "Ga141": [1.25, 1.54, -1.22], "Ga138": [-1.54, -1.25, -1.22], "Ga158": [1.24, -1.24, 1.66], "Al153": [-1.53, 1.53, 1.63], "As150": [2.69, -2.69, 0.2], "As134": [2.72, 0.15, -2.67], "As130": [-0.15, -2.72, -2.67], "As129": [-0.11, 2.97, -2.7], "As136": [-2.98, 0.11, -2.7], "As149": [2.74, 2.96, 0.15], "As152": [-2.96, -2.74, 0.15], "As166": [2.76, 0.1, 3.04], "As162": [-0.11, -2.76, 3.04], "As151": [-2.93, 2.93, 0.16], "As161": [-0.1, 2.95, 3.02], "As168": [-2.95, 0.09, 3.02]}}, "change of HSE06's formation energy in a cell of twice the area, eV": 0.1}, {"charge": "−2", "formation_energy_eV": {"HSE06": 4.06, "HISS": 4.57, "r²SCAN": 3.45}, "in_HSE06": {"net_spin_moment_mu_B": 0, "atoms": [{"atom": "Ga193", "bonds_angstrom": {"Ga158": 2.369, "Ga138": 2.374, "Ga141": 2.375, "Al153": 2.388}, "bond_angles_degrees": [106.8, 108.1, 108.1, 110.7, 110.7, 112.3], "iao_charge": -0.48}], "new_bonds_angstrom": {"Ga138–Ga193": 2.37, "Ga141–Ga193": 2.37, "Al153–Ga193": 2.39, "Ga158–Ga193": 2.37}, "largest_move_of_a_host_atom_angstrom": {"within 5 Å": 0.11, "beyond": 0.04}, "localised_orbitals": [{"eV": 0.43, "spin": "both", "filling": 1.0, "share_on_the_near_atoms": 0.69, "largest_shares": {"Ga193": 0.18, "Ga158": 0.1, "Ga138": 0.07, "Ga141": 0.06}}, {"eV": 0.65, "spin": "both", "filling": 1.0, "share_on_the_near_atoms": 0.74, "largest_shares": {"Ga193": 0.2, "Al153": 0.15, "Ga158": 0.09, "As150": 0.07}}], "included_correction_for_periodic_images_eV": 0.12, "near_atoms_angstrom": {"Ga193": [-0.14, 0.14, 0.22], "Ga141": [1.24, 1.45, -1.19], "Ga138": [-1.46, -1.24, -1.19], "Ga158": [1.26, -1.26, 1.52], "Al153": [-1.54, 1.53, 1.57], "As134": [2.74, 0.13, -2.68], "As130": [-0.13, -2.75, -2.68], "As150": [2.74, -2.74, 0.19], "As129": [-0.1, 2.95, -2.67], "As136": [-2.95, 0.1, -2.67], "As149": [2.72, 2.94, 0.15], "As152": [-2.94, -2.72, 0.15], "As166": [2.74, 0.09, 3.01], "As162": [-0.09, -2.74, 3.01], "As151": [-2.98, 2.97, 0.19], "As161": [-0.14, 2.97, 3.03], "As168": [-2.97, 0.14, 3.03]}}, "change of HSE06's formation energy in a cell of twice the area, eV": 0.01}], "charges_tried_and_not_held": {"r²SCAN": {"+4": "a hole lay in the stack's own filled states, wholly or in part", "+3": "a hole lay in the stack's own filled states, wholly or in part", "+2": "a hole lay in the stack's own filled states, wholly or in part"}}, "agreement_of_the_functionals": {"formation_energies_of_one_sign": "5 of 5"}, "run_times": ["r²SCAN relaxation in our DFT code (192 atoms): 116 s on 16 vCPUs (AMD EPYC).", "search of the defect's forms with the learned potential PET-MAD, 2 runs (192 atoms): 81 to 96 s each on 16 vCPUs (Intel Xeon).", "r²SCAN single point with a search for lower states in our DFT code (192 atoms): 127 s on 32 vCPUs (AMD EPYC).", "r²SCAN rough single points on the proposed forms in our DFT code, 2 runs (192 atoms): 72 to 292 s each on 16 vCPUs (AMD EPYC 9755, Intel Xeon 6975P-C).", "r²SCAN relaxation in our DFT code, 33 runs (192 atoms): 12 to 32 s each on one H100.", "relaxations with a learned potential, and not DFT, 8 runs (192 atoms): 4 to 11 s each on one shared H100.", "r²SCAN single point with a search for lower states in our DFT code, 4 runs (192 atoms): 15 to 27 s each on one H100.", "HSE06 relaxation in our DFT code (192 atoms): 215 s on 32 vCPUs (AMD EPYC).", "HSE06 single point with a search for lower states in our DFT code, 12 runs (192 atoms): 54 to 99 s each on one H100.", "HSE06 relaxation in our DFT code, 10 runs (192 to 384 atoms): 17 to 153 s each on one H100.", "HISS single point with a search for lower states in our DFT code, 6 runs (192 atoms): 67 to 76 s each on one H100.", "TASK single point with a search for lower states in our DFT code, 5 runs (192 atoms): 16 to 33 s each on one H100.", "TASK single point with a search for lower states in our DFT code (192 atoms): 129 s on 32 vCPUs (AMD EPYC).", "HSE06 relaxation in our DFT code (384 atoms): 46 s on one H200."]}